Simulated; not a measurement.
{"formula": "LaAlH6", "space_group": "R-3m", "property": "band gap under pressure", "method": {"name": "r²SCAN, from cells of slightly less and more volume with the shape and atoms relaxed, at 0 K", "program": "dft", "known_error": "In our tests of r²SCAN on nine mostly stiff crystals without moments, the gap's dE/d ln V was on average 1.0 eV from the measured one and its dE/dP 7 meV per GPa, though a soft crystal's error per GPa can be many times that."}, "notes": ["The remaining notes are on the crystal's structure and ground state.", "The gap in r²SCAN is typically 20 to 30% too narrow, by our tests."], "caution": "Some of these results are doubtful; see the notes after them.", "structure": {"cell": {"a": 6.522, "c": 6.298}, "sites": [["La", "3a", 0, 0, 0], ["Al", "3b", 0, 0, 0.5], ["H", "18h", 0.1175, 0.8825, 0.6741]], "relaxed_in": "r²SCAN", "starting_structure": "a calculated one from the Materials Project"}, "values": {"gap_slope_with_pressure_meV_per_GPa": 29.3, "gap_slope_with_log_volume_eV": -1.97, "least_direct_gap_slope_with_log_volume_eV": -0.87, "hydrostatic_bulk_modulus_GPa": 67.3}, "ground_state": {"method": "r²SCAN", "program": "dft", "energy_above_hull_meV_per_atom": 0, "band_gap_eV": 2.95, "magnetic_order": "none"}, "notes_on_the_results": {"notes": ["With 2% less and more volume (steps of 0.02 in ln V), and the shape and atoms relaxed, the pressure changes by +1.40 and −1.29 GPa, which is a bulk modulus of 67.3 GPa. Each 1% of volume changes a by 0.39% and c by 0.22%.", "The r²SCAN gap changes by +40 meV when squeezed and by −39 meV when stretched, so dE/d ln V is −1.97 eV and dE/dP is 29.3 meV per GPa.", "The least direct gap changes by +17 meV when squeezed and by −18 meV when stretched, so its dE/d ln V is −0.87 eV and its dE/dP is 13.0 meV per GPa.", "A slope of under 1 eV in the volume is within the method's error, so even its sign is unsure."]}, "run_times": {"this_property": ["r²SCAN relaxation in a fixed cell, 5 runs (8 atoms, 540 k-points): from 9 s (1 step) to 14 s (3 steps) on 4 vCPUs (AMD EPYC), summing to 52 s.", "r²SCAN single point with band energies, 3 runs (8 atoms, 128 k-points, bands at 52 k-points): 5 s each on 4 vCPUs (AMD EPYC), summing to 15 s.", "Together these used 4.5 vCPU-minutes."]}}